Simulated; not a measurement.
{"formula": "IrAs3", "space_group": "Im-3", "property": "relaxed structure and ground state", "method": {"name": "BLYP", "program": "dft", "in_general": "The crystal is relaxed with density functional theory in a plane-wave PAW code, using BLYP, a GGA functional, with spin. DFT starts from a learned potential's guess (PET-MAD or PET-OMat) where that lies near the starting structure, and from the starting structure too where the guess goes far. A few collinear magnetic orders are tried wherever a moment survives, and the relaxation keeps the starting symmetry unless such an order lowers it. All this is at 0 K, for perfectly ordered crystals, without zero-point energy, spin–orbit coupling, a Hubbard U or long-range dispersion forces."}, "values": {"volume_Å3_per_atom": 20.93, "density_g_per_cm3": 8.27, "formation_energy_eV_per_atom": -0.322, "band_gap_eV": 0.0, "magnetic_order": "none"}, "structure": {"cell": {"a": 8.75}, "sites": [["Ir", "8c", 0.25, 0.25, 0.25], ["As", "24g", 0, 0.1453, 0.3472]], "relaxed_in": "BLYP", "starting_structure": "a measured one from the Crystallography Open Database", "before_relaxation": {"space_group": "Im-3", "cell": {"a": 8.467}, "sites": [["Ir", "8c", 0.25, 0.25, 0.25], ["As", "24g", 0, 0.1454, 0.3477]]}}, "measured": ["Measured at an unlisted temperature: a = 8.467 Å (Acta Chemica Scandinavica A 28, 99, 1974; COD 9016517). The relaxed volume is 10.4% larger. In the measured cell, the relaxed fractional coordinates put every atom within 0.01 Å of its measured place."], "notes_on_the_results": {"notes": ["Relaxed IrAs₃: space group Im-3, 16 atoms in the primitive cell, 20.93 Å³ per atom, 8.27 g/cm³", "Neighbours: Ir has 6 As at 2.52 Å [IrAs₆ octahedron, angles 84 to 96°]. As has 2 Ir at 2.52 Å and 2 As at 2.54 and 2.67 Å.", "Formation energy: −0.322 eV per atom, from fcc Ir (space group Fm-3m) and grey As (space group R-3m).", "Magnetism: no moments survive from a start with parallel spins.", "Band gap (BLYP): none, or under 0.05 eV, as the valence and conduction bands touch or nearly do. They are at most 0.01 eV apart, and the search goes no further. The density of states at the Fermi level, averaged over about 0.1 eV, is under 0.02 per eV per atom."]}, "run_times": {"this_calculation": ["BLYP single point, 4 runs (16 atoms): from 8 s (5×5×5 k-mesh, light settings) to 18 s (3×3×3 k-mesh, spin-polarised) on 4 vCPUs, summing to 48 s.", "BLYP relaxation (16 atoms, 5×5×5 k-mesh, 6 steps): 41 s on 4 vCPUs (Intel Xeon).", "BLYP single point with band energies, 2 runs (16 atoms, 6×6×6 k-mesh): 7 s (bands at 59 k-points) and 19 s (bands at 151 k-points) on 16 vCPUs (AMD EPYC).", "BLYP single point with band energies (16 atoms, 6×6×6 k-mesh, bands at 2 k-points): 18 s on 4 vCPUs (Intel Xeon).", "Together these used 14 vCPU-minutes."]}}